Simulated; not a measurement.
{"formula": "NaFeTiS3", "space_group": "P2_1/m", "property": "effective masses", "method": {"name": "r²SCAN without spin–orbit coupling or phonons, as the bare bands' conductivity masses, averaged over each edge's carriers at 300 K", "program": "The DFT code and BoltzTraP2 26.3.1", "known_error": "We have no test on magnets or on bands as narrow as its holes', whose masses depend strongly on the functional, and whose real carriers often hop as small polarons."}, "notes": ["A carrier's mass is the harmonic mean over directions.", "The distance to the next band is the least at one k-point, among the states within 0.1 eV of the edge.", "The moments are held in their order, which a real crystal may have lost at 300 K. Another order, even of nearly the same energy, can halve or double a heavy mass.", "Values are capped at 50 mₑ. A heavier mass is only rough, and the interpolation's noise can make it far too light.", "The remaining notes are on the crystal's structure and ground state.", "r²SCAN's large moments can open a gap in a chalcogenide or pnictide of Fe, Co or Ni that is really a metal, as FeSe is, though a real gap may also be over twice as wide.", "r²SCAN can choose the wrong magnetic order, or give one to a crystal that really has none.", "r²SCAN puts the magnetic metals Cr, Fe and Co too low in energy beside many of their compounds, so this crystal's energy above the hull may be too high."], "caution": "Some of these results are doubtful; see the notes after them.", "structure": {"cell": {"a": 7.625, "b": 3.559, "c": 8.915, "beta": 109.84}, "sites": [["Na", "2e", 0.224, 0.25, 0.2344], ["Fe", "2e", 0.0922, 0.25, 0.6148], ["Ti", "2e", 0.6891, 0.25, 0.159], ["S", "2e", 0.1008, 0.25, 0.8681], ["S", "2e", 0.5449, 0.25, 0.8585], ["S", "2e", 0.7731, 0.25, 0.4667]], "relaxed_in": "r²SCAN", "starting_structure": "a calculated one from the Alexandria database"}, "values": {"electron_mass_mₑ": 1.2, "electron_masses_by_direction_mₑ": {"along b": 0.48, "along a": 2.1, "normal to the ab plane": "over 50"}, "electron_density_of_states_mass_mₑ": 1.6, "effective_density_of_conduction_states_at_300_K_per_cm3": 5.2e+19, "distance_to_the_next_conduction_band_of_its_spin_eV": 0.15, "hole_mass_mₑ": 4.5, "hole_masses_by_direction_mₑ": {"along b": 2.2, "at 10° from a": 6.2, "at 10° from the normal to the ab plane": 23}, "hole_density_of_states_mass_mₑ": 6.2, "effective_density_of_valence_states_at_300_K_per_cm3": 3.9e+20, "distance_to_the_next_valence_band_of_its_spin_eV": 0.0}, "ground_state": {"method": "r²SCAN", "program": "dft", "energy_above_hull_meV_per_atom": 10, "magnetic_order": "antiferromagnetic"}, "notes_on_the_results": {"notes": ["Electrons: 0.48 mₑ along b, 2.10 along a and 170 normal to the ab plane, with a harmonic mean of 1.17. Their density-of-states mass, with all bands and valleys, is 1.63 mₑ. At the edge's own wavevector, the next band of its spin lies 0.16 eV higher. Among the states within 0.1 eV of the edge, that vertical distance falls to about 0.15 eV.", "The gap of these bands, 0.15 eV, is well under HSE06's, 0.94, but HSE06 can overstate the gaps of such compounds, so either may be the nearer.", "The real crystal may be a metal, without these band edges.", "The magnetic cell is twice as large as the crystal's primitive cell. That folds the bands, so the next band can be the same one, brought from another wavevector."]}, "run_times": {"this_property": ["r²SCAN single point with band energies, 7 runs (24 atoms, 90 k-points, spin-polarised): from 29 s (bands at 7 k-points) to 6.4 min (bands at 320 k-points) on 16 vCPUs, summing to 14 min.", "BoltzTraP2, band interpolation and Boltzmann transport (24 atoms, 16 bands, 396 irreducible k-points): 16 s on 4 vCPUs (Intel Xeon).", "Together these used 3.7 vCPU-hours."]}}